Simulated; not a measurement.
{"film": "amorphous In–Ga oxide (In:Ga = 1:2)", "defect": "one added H", "method": "Plane-wave PAW DFT in VASP 6.6.1, with the potentials In_d, Ga_d_GW, Zn, O and H, at 450 eV, in a periodic amorphous cell of about 72 metal atoms, made self-consistent at the one k-point (¼, ¼, ¼). Each run begins with a rough one in PBEsol, which in a charged cell gives a BRMIX warning, as it starts from neutral atoms. Every run is a single point at a structure that r²SCAN relaxed in our DFT code, in a cell that a learned potential had quenched. A defect's structure is a minimum from a search about one site. It needn't be the lowest there, nor its charge the stable one. The cell has one defect for about 100 O, and a uniform background cancels any charge. Its O are matched to the perfect film's by the least movement, which also names any vacant site, and a distance from the defect is from the nearest of that site and its H. r²SCAN and LAK are meta-GGAs, and HSE06 is a screened hybrid. A shift is a core electron's binding energy, as XPS sees it, less its element's mean in the perfect cell. An initial-state shift has no hole, and is that of the depth of r²SCAN's 1s level, for the metals too. A shift with the hole comes from the cost in total energy of taking an electron from one atom's O 1s, In 3d, Ga 2p or Zn 2p shell and out of the cell, while the valence electrons relax, without spin, and the atoms and the other core electrons are held. That cost less the 1s level's depth is set against its mean over eight O, or two atoms of that metal, drawn at random from the perfect cell, and the difference is added to the initial-state shift. A defect's cell is aligned with the perfect one on the levels of the half of the atoms that lie furthest from the defect. The atoms described are any hydroxyl's O, the nearest metal to any H on metal and, where electrons are trapped, the nearby metal or pair of metals whose spheres gain most s electrons in r²SCAN. Beside an H, those must also match the metals that hold the electrons in our DFT code. If that leaves no O or no metal, the most changed one is added, which is that within 4 Å whose 1s level the defect moves most, up or down. In, Ga and Zn count as bonded to O within 2.65, 2.35 and 2.5 Å, and to H within 2.45, 2.2 and 2.25, and H to O within 1.3.", "film's_making": "The film is modelled by 8 cubic, periodic and stoichiometric cells of 180 atoms, with no surface and no hydrogen of their own. A learned potential cooled each from a melt, at 10 K/ps from 1,900 to 700 K, at no pressure. r²SCAN relaxed the cells to zero pressure, though a cube keeps a shear stress of about 1 GPa, and aged them: it put a vacancy (neutral, and +2) or a proton at each O, or a hydride beside each metal atom, relaxed, undid that and relaxed again, and kept any form that was over 0.04 eV lower with no O–O or metal–metal bond. A wider search can still find lower ones. A sputtered or ALD film isn't made so, and its structure may differ.", "known_errors": "An initial-state shift can have the wrong sign beside a defect: in our first 450 or so defects, r²SCAN's hole added 0.4 to 1.0 eV at a hydroxyl, and took 0.3 to 1.0 eV from a metal with trapped electrons, 0.2 ± 0.1 from a hydride's metal and 0.1 ± 0.2 from an O beside a vacancy. Beside a charged defect that was alone, with no free carriers, the shifts would be roughly 0.2 eV higher for each positive charge and lower for each negative one, which can be 100% of them, and that isn't added. The few drawn atoms leave the zero of the shifts with a hole unsure by about 0.04 eV, or 8% of a shift of 0.5 eV. In five defects' cells, a cutoff of 600 eV or four k-points moved r²SCAN's shifts by at most 0.01 eV, or 2% of their mean size. Between gases, such shifts were within about 5% of those of PySCF with all electrons, though each metal had only two or three gases. No larger cell was tried, and no second code has repeated a film.", "lab_check": "Against hydroxyls' measured O 1s shifts in eight crystalline hydroxides and oxyhydroxides, r²SCAN's were 14% (0.16 eV) off on average, mostly too small, which passes our bar of 25%. LAK's and HSE06's were 12% off. In amorphous InGaZnO₄, ZnGa₂O₄ and ZnAl₂O₄, seven separations of O 1s from a metal's line, less the same in that metal's own oxide, were 92% (0.23 eV) off in r²SCAN, which misses that bar, though the sources themselves scatter by 0.1 to 0.3 eV. The shifts of metal–metal bonds in GaSe and InSe had the right sign and were 33% too small, but are too few for a test. No shift at a vacancy or a hydride was checked.", "series": "XPS shifts: added H atoms in amorphous In–Ga oxide (In:Ga = 1:2)", "cell": {"name": "cell 3, site 88", "atoms_with_no_defect": "In24 Ga48 O108", "side_Å": 12.97, "film's_density_g/cm³": 5.82}, "charge": "−1", "hydrogen_is": "a hydroxyl", "atoms_within_4_Å_of_the_defect_or_described_below,_by_their_numbers_in_this_cell,_xyz_in_Å": "H 180: 0.00 0.00 0.00; O 160: 0.60 -0.75 0.24; O 116: -1.05 1.08 -0.52; Ga 50: -0.76 -2.37 -0.11; Ga 44: 1.86 -1.10 -1.28; Ga 46: -0.54 2.33 0.80; O 136: -1.81 -1.36 1.34; Ga 41: -0.45 1.31 -2.25; O 152: 1.29 0.45 -2.32; In 13: -2.81 -0.16 -0.08; O 84: -1.93 -1.49 -1.42; In 16: 2.07 -0.18 1.94; O 88: 1.07 2.76 -0.07; O 165: 0.92 -2.70 -1.23; O 141: 3.12 -0.15 -0.26; O 119: -1.35 1.66 2.38; O 112: 0.33 -1.21 3.20; O 121: 0.03 -3.43 1.21; In 0: 2.95 1.76 -1.28; Ga 31: -0.96 0.08 3.54; O 114: 2.73 -2.17 1.69; O 135: -1.54 3.66 -0.05; O 170: -1.56 0.81 -3.57; In 14: 1.89 1.74 4.05", "about_this_form": ["Its H is bonded as at charge +1, and metals nearby trap the two further electrons. Except in Ga-rich films with no In, such forms nearly always lie over their site's form at +1 in HSE06, even with the Fermi level at the conduction edge.", "The film doesn't go back once this defect is undone, so its changes include a lasting rearrangement."], "atoms": [{"line": "O 1s of atom 160", "is": "a hydroxyl's O", "neighbours_(and_how_many_O_each_metal_has)": "Ga at 2.00 Å (5 O), Ga at 2.14 Å (6 O), In at 2.32 Å (5 O); H at 0.987 Å", "from_the_defect_Å": 0.99, "in_the_perfect_film": "Ga at 1.99 Å (5 O), In at 2.09 Å (6 O), In at 2.14 Å (5 O)", "moved_from_there_Å": 3.06, "initial-state_shift_in_r²SCAN_eV": 0.18, "of_which_the_change_from_the_perfect_film_eV": 0.13, "shift_with_the_hole_eV": {"r²SCAN": 0.61, "LAK": 0.71, "HSE06": 0.59}}, {"line": "In 3d of atom 14", "is": "a metal with a share of the trapped electrons", "neighbours": "O at 2.08, 2.15, 2.37 and 2.37 Å; nearest metal In at 2.86 Å", "from_the_defect_Å": 4.79, "in_the_perfect_film": "O at 2.04, 2.11, 2.14, 2.25 and 2.26 Å; nearest metal Ga at 3.02 Å", "moved_from_there_Å": 0.26, "s_electrons_gained_in_r²SCAN": 0.13, "initial-state_shift_in_r²SCAN_eV": 0.23, "of_which_the_change_from_the_perfect_film_eV": -0.16, "shift_with_the_hole_eV": {"r²SCAN": -0.4, "LAK": -0.43, "HSE06": -0.44}}, {"line": "In 3d of atom 16", "is": "a metal with a share of the trapped electrons", "neighbours": "O at 2.11, 2.32, 2.35, 2.39 and 2.44 Å; nearest metal In at 2.86 Å", "from_the_defect_Å": 2.84, "in_the_perfect_film": "O at 2.07, 2.09, 2.14, 2.22, 2.26 and 2.50 Å; nearest metal In at 3.15 Å", "moved_from_there_Å": 0.14, "s_electrons_gained_in_r²SCAN": 0.11, "initial-state_shift_in_r²SCAN_eV": 0.39, "of_which_the_change_from_the_perfect_film_eV": 0.2, "shift_with_the_hole_eV": {"r²SCAN": -0.23, "LAK": -0.22, "HSE06": -0.26}}], "other_atoms_within_4_Å": {"columns": "the atom (and its neighbours), its distance from the defect in Å, its initial-state shift in r²SCAN, and the change in that from the perfect film, in eV", "rows": ["O 116 (InGa2) 1.59 0.50 0.28", "Ga 50 (6 O, was 5 O) 2.49 -0.49 -0.14", "Ga 44 (5 O, was 4 O) 2.51 -0.09 -0.23", "Ga 46 (4 O, was 5 O) 2.52 0.80 0.46", "O 136 (InGa2) 2.63 -0.71 -0.22", "Ga 41 (4 O) 2.64 0.28 0.17", "O 152 (InGa3) 2.69 1.07 0.02", "In 13 (5 O) 2.81 0.21 0.15", "O 84 (InGa2) 2.82 -0.51 0.12", "O 88 (In3Ga) 2.96 0.39 0.37", "O 165 (InGa3, was Ga3) 3.11 0.24 -0.51", "O 141 (In3Ga, was In2Ga) 3.14 -0.28 -0.23", "O 119 (Ga3) 3.20 1.01 0.58", "O 112 (InGa2) 3.44 -0.24 -0.19", "O 121 (InGa2) 3.64 -0.47 -0.24", "In 0 (6 O) 3.67 0.55 0.21", "Ga 31 (4 O) 3.67 0.23 0.06", "O 114 (In2Ga) 3.88 0.10 -0.17", "O 135 (InGa3) 3.97 0.62 0.40", "O 170 (Ga3) 3.98 -0.12 0.15"]}, "initial-state_shifts_in_r²SCAN_of_the_cell's_107_O_other_than_a_hydroxyl's": {"mean_change_from_the_perfect_film_of_the_13_within_4_Å_eV": 0.03, "greatest_eV": {"here": 1.07, "at_the_same_sites_in_the_perfect_film": 1.06}, "number_over_+0.8_eV": {"here": 2, "at_the_same_sites_in_the_perfect_film": 1}}, "rough_addition_to_the_shifts_beside_the_defect_if_it_were_alone,_with_no_background_or_free_carriers,_as_a_point_charge_in_the_film's_calculated_static_permittivity_eV": -0.21, "mean_seconds_for_one_hole_on_16_vCPUs,_with_the_last_two_starting_from_r²SCAN's_orbitals": {"the start in PBEsol": 263, "r²SCAN": 398, "LAK": 540, "HSE06": 2802}, "run_times": ["r²SCAN ground state, with core levels and field gradients, in VASP, 2 runs (180 to 181 atoms): 819 to 1,068 s each on 16 vCPUs (AMD EPYC, Intel Xeon).", "single points with a core hole in r²SCAN, then LAK, then HSE06, in VASP, 3 runs (181 atoms): 3,922 to 4,082 s each on 16 vCPUs (AMD EPYC).", "LAK ground state, with core levels and field gradients, in VASP (181 atoms): 876 s on 16 vCPUs (AMD EPYC).", "HSE06 ground state, with core levels and field gradients, in VASP (181 atoms): 2,885 s on 16 vCPUs (Intel Xeon)."]}